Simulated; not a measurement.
{"formula": "RbMnUS3", "space_group": "Cmcm", "property": "a calculation that gave no result", "of": {"calculation": "a sum over the Fermi surface"}, "method": {"name": "a sum over the Fermi surface, for the crystal as relaxed in r²SCAN+rVV10", "program": "dft"}, "notes": ["The remaining notes are on the crystal's structure and ground state.", "A partly filled 5f shell has several states in r²SCAN, and a calculation can end in one that is up to 0.1 eV per atom above the lowest, with another gap and another ranking of the magnetic orders.", "The ground state's moments on uranium are the spins alone, without the orbital moments that spin–orbit coupling brings. The real moments on uranium, and their order, may be quite different, or they may vanish.", "r²SCAN puts the filled 5f levels of uranium too high and the empty ones too low, which can close a gap, and then makes its magnetic order unreliable.", "Without a U, r²SCAN+rVV10 can turn an insulating sulfide or selenide with moments into a metal, as r²SCAN did GaV₄S₈ in our tests, though most such metals had no gap in HSE06 either.", "r²SCAN+rVV10 can give a metal moments that are too large, or that the real one lacks, and can choose the wrong order."], "caution": "The crystal's structure or ground state is in some doubt; see the notes after the results.", "structure": {"cell": {"a": 4.016, "b": 14.501, "c": 10.635}, "sites": [["Rb", "4c", 0, 0.2629, 0.25], ["Mn", "4c", 0, 0.5404, 0.25], ["U", "4a", 0, 0, 0], ["S", "4c", 0, 0.9463, 0.25], ["S", "8f", 0, 0.3754, 0.5613]], "relaxed_in": "r²SCAN+rVV10", "starting_structure": "a calculated one from the Alexandria database"}, "ground_state": {"method": "r²SCAN+rVV10", "program": "dft", "energy_above_hull_meV_per_atom": 14, "magnetic_order": "ferrimagnetic", "kind_of_order_is_decided_in_this_method": false}, "notes_on_the_results": {"notes": ["The sums over the Fermi surface didn't settle. Its pockets are too small for the densest k-meshes that were used.", "The remaining notes are on the crystal's structure and ground state.", "The magnetic order is undecided, since the lowest states are too close to rank with confidence."]}, "run_times": {"this_calculation": ["r²SCAN+rVV10 single point with band energies, 41 runs (12 atoms, 288 k-points, spin-polarised): from 78 s (bands at 339 k-points) to 5.1 min (bands at 703 k-points) on 16 vCPUs, summing to 2.1 h.", "BoltzTraP2, band interpolation and Boltzmann transport, 5 runs (12 atoms, 7 bands): from 2 s (66 irreducible k-points) to 20 s (2,208 irreducible k-points) on 4 vCPUs (AMD EPYC), summing to 33 s.", "BoltzTraP2, band interpolation and Boltzmann transport, 2 runs (12 atoms, 7 bands): 2.5 min (5,880 irreducible k-points) and 15 min (16,150 irreducible k-points) on 32 vCPUs (AMD EPYC).", "Together these used 43 vCPU-hours."]}}